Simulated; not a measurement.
{"formula": "Mn2VAl", "space_group": "Fm-3m", "property": "magnetocrystalline anisotropy and orbital moments", "method": {"name": "r²SCAN with spin–orbit coupling, by second variation with a local stand-in for r²SCAN's exchange–correlation kernel in the spins' response", "program": "dft", "known_error": "We haven't tested its orbital moments against measurements."}, "notes": ["In the calculated order, spins are opposed in all of the Mn–V pairs at 2.62 Å and in none of the Mn–Mn pairs at 3.03 Å. The real crystal's pattern can be another.", "Orbital moments are means over a site's atoms, within atomic spheres, in second variation, and positive where parallel to the atom's spin.", "The finest k-mesh has 729 points, with 44 empty bands and a smearing of 0.1 eV.", "The remaining notes are on the crystal's structure and ground state.", "r²SCAN can give a metal moments that are too large, or that the real one lacks, and can choose the wrong order.", "r²SCAN's large moments on Mn made several metals' volumes over 5% too large in our tests."], "values": {"anisotropy_constant_MJ_per_m3": null, "spin_magnetisation_T": 0.89, "orbital_moments_μB": {"spins along a": {"Mn": 0.005, "V": -0.02, "Al": 0.002}}}, "measured": ["Measured: saturation moment per atom 0.5 μB (L2_1 Heusler).", "Measured: saturation moment per atom 0.455 μB (L2_1).", "Measured: saturation moment per atom 0.485 μB (L21, 5 K)."], "structure": {"cell": {"a": 6.055}, "sites": [["Mn", "8c", 0.25, 0.25, 0.25], ["V", "4a", 0, 0, 0], ["Al", "4b", 0.5, 0.5, 0.5]], "relaxed_in": "r²SCAN", "starting_structure": "a calculated one from the Materials Project"}, "ground_state": {"method": "r²SCAN", "program": "dft", "energy_above_hull_meV_per_atom": 0, "magnetic_order": "ferrimagnetic"}, "notes_on_the_results": {"notes": ["Spin–orbit coupling is added to the collinear state by second variation. In r²SCAN the spin moments within atomic spheres are Mn 3.30, V −2.02, Al −0.05 μB.", "The crystal and its order are cubic, so to second order in the coupling no direction is favoured. The fourth-order constant that is left isn't calculated. In a metal it is usually some hundredths of a MJ/m³, but can be much more where an atom has a large orbital moment."]}, "run_times": {"this_property": ["r²SCAN single point with force-theorem magnetic anisotropy (4 atoms, 9×9×9 k-mesh, spin-polarised): 8 s on 4 vCPUs (AMD EPYC)."]}}